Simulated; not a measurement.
{"formula": "Y3Au2Ga9", "space_group": "Immm", "property": "relaxed structure and formation energy", "method": {"name": "r²SCAN", "program": "dft", "known_error": "On alloys and other crystals with few anions or none in our tests, it missed measured formation enthalpies by 0.05 eV per atom and volumes by 1.5% on average. Its competing phases and elements may have used any of our builds. Put on one zero, their energies agreed within 0.13 meV per atom in nine of ten, but about one magnetic run in fifty ended in another state."}, "notes": ["A learned potential took the relaxation's first steps, and DFT finished it. No distortion of lower symmetry was looked for, except any that an order of spins or orbitals brings, so the crystal may be unstable against one.", "The values with spin–orbit coupling rest on a further run, with no atom moved. All the others leave it out.", "The hull is built from a list of measured and predicted phases of these elements, in the same method. Most of those were relaxed by a learned potential and then loosely by DFT, which in a few left the potential's cell as it was.", "In our tests the cohesive energies of 22 transition metals missed by 0.4 eV per atom on average, and a compound carries its elements' errors in proportion.", "The states at the Fermi level are averaged over about 0.1 eV.", "A label such as Y1 counts that element's sites, in the structure's order.", "The formation energy is relative to hcp Y (ferromagnetic in r²SCAN, unlike the real metal; the moments lower that metal by about 40 meV per Y atom), fcc Au and α-Ga.", "Our list of phases has no other structure of this formula, so none was compared."], "values": {"formation_energy_eV_per_atom": -0.588, "energy_above_hull_meV_per_atom": 19, "cohesive_energy_eV_per_atom": 3.78, "band_gap_eV": 0.0, "states_at_fermi_level_per_eV_per_atom": 0.28, "unenhanced_sommerfeld_coefficient_mJ_per_K2_per_mol_of_atoms": 0.66, "density_g_per_cm3": 8.12, "volume_Å3_per_atom": 18.81, "magnetic_order": "none", "formation_energy_with_spin_orbit_eV_per_atom": -0.597, "band_gap_with_spin_orbit_eV": 0.0, "states_at_fermi_level_with_spin_orbit_per_eV_per_atom": 0.28, "dimensions_of_bonding": 3, "is_polar": false, "nearest_neighbours_Å": {"Ga–Ga": 2.49, "Au–Ga": 2.6, "Y–Ga": 3.03}, "neighbours": {"Y1": "12 Ga (8 at 3.19 and 4 at 3.27 Å) and 4 Au at 3.53 Å", "Y2": "12 Ga (10 at 3.03 to 3.16 and 2 at 3.60 Å) and 2 Au at 3.15 Å", "Au": "8 Ga (2 at 2.60, 4 at 2.70 and 2 at 3.08 Å) and 4 Y (2 at 3.15 and 2 at 3.53 Å)", "Ga1": "4 Ga at 2.86 Å, 4 Y at 3.03 Å and 4 Au at 3.08 Å [cuboctahedron]", "Ga2": "4 Ga (1 at 2.62, 2 at 2.64 and 1 at 2.86 Å), 2 Au at 2.70 Å and 4 Y (2 at 3.16, 1 at 3.27 and 1 at 3.60 Å) [3 more Ga at 3.40 to 3.50 Å]", "Ga3": "4 Ga (1 at 2.49, 1 at 2.62 and 2 at 2.64 Å), 1 Au at 2.60 Å and 4 Y (2 at 3.10 and 2 at 3.19 Å)"}, "shortest_distances_of_other_pairs_Å": {"Y–Y": 3.96}, "lowest_mixture_of_other_formulas": [{"formula": "YAuGa3", "space_group": "I4mm", "share_of_atoms": 0.714, "formation_energy_eV_per_atom": -0.614, "structure_is_by_analogy": true}, {"formula": "Y3Ga8", "space_group": "C2/m", "share_of_atoms": 0.236, "formation_energy_eV_per_atom": -0.64, "structure_is_by_analogy": true}, {"formula": "YGa6", "space_group": "P4/nbm", "share_of_atoms": 0.05, "formation_energy_eV_per_atom": -0.345, "structure_is_from": "the Materials Project"}], "energy_above_that_mixture_meV_per_atom": 19}, "structure": {"cell": {"a": 4.2, "b": 10.192, "c": 12.304}, "sites": [["Y", "2a", 0, 0, 0], ["Y", "4i", 0, 0, 0.3222], ["Au", "4h", 0, 0.2217, 0.5], ["Ga", "2d", 0.5, 0, 0.5], ["Ga", "8l", 0, 0.274, 0.138], ["Ga", "8l", 0, 0.378, 0.3326]], "relaxed_in": "r²SCAN", "before_relaxation": {"source": "a calculated one from the Alexandria database", "space_group": "Immm", "cell": {"a": 4.25, "b": 10.282, "c": 12.389}, "sites": [["Y", "2a", 0, 0, 0], ["Y", "4i", 0, 0, 0.3204], ["Au", "4h", 0, 0.2174, 0.5], ["Ga", "2d", 0.5, 0, 0.5], ["Ga", "8l", 0, 0.2745, 0.1395], ["Ga", "8l", 0, 0.3778, 0.3342]]}}, "notes_on_the_results": {"notes": ["The relaxed crystal is itself among the listed phases, one from Alexandria.", "No lower state came from starting with parallel spins.", "Its electrons could fill whole bands, but these overlap the next by at least 1.74 eV."]}, "run_times": {"relaxation_and_ground_state": ["The learned potential PET-MAD, first guess at the structure, which DFT may not use (14 atoms): 11 s on 4 vCPUs (AMD EPYC).", "r²SCAN single point, 2 runs (14 atoms): 12 s (135 k-points, light settings) and 18 s (40 k-points, spin-polarised) on 4 vCPUs (AMD EPYC).", "r²SCAN single point, 3 runs (14 atoms): from 9 s (135 k-points, spin-polarised, light settings) to 12 s (375 k-points) on 16 vCPUs (AMD EPYC), summing to 31 s.", "r²SCAN relaxation, 2 runs (14 atoms): 13 s (135 k-points, 5 steps) and 17 s (375 k-points, 4 steps) on 16 vCPUs (AMD EPYC).", "r²SCAN single point with band energies (14 atoms, 160 k-points, bands at 166 k-points): 20 s on 16 vCPUs (AMD EPYC).", "r²SCAN single point with density of states (14 atoms, 81 k-points, 648-point k-mesh for the density of states): 14 s on 16 vCPUs (AMD EPYC).", "r²SCAN+SOC single point with density of states (14 atoms, 81 k-points, 648-point k-mesh for the density of states): 37 s on 16 vCPUs (AMD EPYC).", "Together these used 38 vCPU-minutes."]}}